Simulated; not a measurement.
{"formula": "YWN3", "space_group": "C2/c", "property": "point defect", "of": {"defect": "W on N's site", "site": ["N", "8f", 0.133, 0.2417, 0.154]}, "method": {"name": "HSE06 supercell at one k-point, with the atoms held where r²SCAN left them after a search in PBEsol, and corrected for its size", "program": "VASP 6.6.1, with our DFT code for the band gap and the permittivities, and pydefect 0.10.1 for the correction", "known_error": "This sort of defect wasn't checked systematically, but donors' levels deeper than 0.1 eV were 0.3 eV from measured ones on average, and anion vacancies' 0.5 eV."}, "notes": ["The remaining notes are on the crystal's structure and ground state.", "The gap in r²SCAN is typically 20 to 30% too narrow, by our tests."], "caution": "Some of these results are doubtful; see the notes after them.", "values": {"host_band_gap_eV": 3.38, "stable_charges": [2, 1, -1, -2], "further_charges_may_be_stable": true, "transition_levels": [{"charges": "+2/+1", "above_valence_band_eV": 1.9, "below_conduction_band_eV": 1.47}, {"charges": "+1/-1", "above_valence_band_eV": 2.93, "below_conduction_band_eV": 0.45}, {"charges": "-1/-2", "above_valence_band_eV": 3.16, "below_conduction_band_eV": 0.21}]}, "structure": {"cell": {"a": 10.997, "b": 9.484, "c": 6.237, "beta": 111.24}, "sites": [["Y", "4e", 0, 0.0893, 0.25], ["Y", "4e", 0, 0.7059, 0.25], ["W", "8f", 0.2091, 0.4093, 0.2321], ["N", "8f", 0.1112, 0.1097, 0.6535], ["N", "8f", 0.133, 0.2417, 0.154], ["N", "8f", 0.143, 0.5011, 0.4436]], "relaxed_in": "r²SCAN", "starting_structure": "a calculated one from the Materials Project"}, "ground_state": {"method": "r²SCAN", "program": "our DFT code", "energy_above_hull_meV_per_atom": 14, "magnetic_order": "none"}, "notes_on_the_results": {"notes": ["Charges from +2 to −3 were calculated, in a supercell of 60 atoms whose images lie 9.5 Å apart. There, at one mean-value k-point, away from Γ, VASP relaxed 22 defect structures with PBEsol, and then, with r²SCAN, the best at each charge that the defect held. A relaxation stops, often at its first step in the second functional, once it is predicted to gain under 4 meV more in the first or 8 meV in the second, and that gain is counted. One that runs out of steps may have up to 50 meV left. The size correction (after Kumagai and Oba) uses a static permittivity of 13.3 to 17.0 by axis. Of three sites it is on the one that is lowest at a charge of +1, by 0.87 and 1.06 eV in PBEsol. Its other charges were started only there, and on another site its levels may differ.", "VASP then ran HSE06 on six of the defect's structures and on the perfect cell, with the atoms held. Those are the states that were stable in r²SCAN or might become so, with any other spin that lay lowest in PBEsol but that neither of the two could hold, and the hybrid hasn't tested any other charge. The valence-band top is the perfect cell's highest level, moved by r²SCAN's step from its k-point to the true top, and the gap of 3.4 eV is HSE06's by our DFT code. These values leave out spin–orbit coupling, which narrows the ground state's gap by 0.02 eV.", "As the Fermi level rises through the gap, the defect's charge seems to go from +2 to +1, then −1, then −2. (+2/+1) lies 1.90 eV above the valence-band top and 1.47 eV below the conduction-band bottom. (+1/−1) lies 2.93 eV above the valence-band top and 0.45 eV below the conduction-band bottom. It takes more than one electron at once (negative U), and there the charge 0 lies 0.21 eV higher. (−1/−2) lies 3.16 eV above the valence-band top and 0.21 eV below the conduction-band bottom.", "Counting from the valence-band top, the study from r²SCAN's energies, in the same gap, has (+2/+1) at 1.86 eV; (+1/−1) at 2.82 eV; (−1/−2) at 3.05 eV; (−2/−3) at 3.36 eV.", "At a charge of +1, it has 4 N at 2.11 to 2.34 Å and 1 W at 2.45 Å, where N had 1 W at 1.78 Å and 1 Y at 2.28 Å (of which 1 Y is now 3.59 Å away), and lies 2.3 Å off the site, and one Y atom has moved 0.8 Å away from the defect's site. At a charge of +2, with one unpaired electron and 50% of the atoms' spin on one W, it has 5 N at 2.08 to 2.44 Å, where N had 1 W at 1.78 Å and 1 Y at 2.28 Å (of which 1 Y is now 3.80 Å away and 1 W is now 2.55 Å away), and lies 2.5 Å off the site, and one Y atom has moved 0.9 Å away from the defect's site. At a charge of −1, it has 3 N at 2.10 to 2.36 Å and 1 W at 2.47 Å, where N had 1 W at 1.78 Å and 1 Y at 2.28 Å (of which 1 Y is now 3.28 Å away), and lies 2.1 Å off the site. At a charge of −2, with one unpaired electron and 65% of the atoms' spin on two W, it has 3 N at 2.08 to 2.34 Å, where N had 1 W at 1.78 Å and 1 Y at 2.28 Å (of which 1 Y is now 3.20 Å away and 1 W is now 2.56 Å away), and lies 2.1 Å off the site.", "At a charge of +1, HSE06 leaves a force of 0.7 eV/Å, net of any in the perfect cell, on an atom, so that state might gain up to some tenths of an eV by relaxing.", "Where W has a partly filled d or f shell, its levels are less sure, since its structures and spins come from semilocal functionals, and a hybrid too can misplace such a shell. That near the conduction-band bottom, and at so high a charge, (−1/−2) may not lie in the gap at all, given the error of the correction for the cell's size.", "Each charge's spin was chosen at a k-point that splits degenerate levels, and in PBEsol unless another came close there, so a higher one may be the true one. At a charge of +1, +2, −1 and −2 it has moved so far that it is really an interstitial beside a vacancy. Only the nearest neighbours are listed, so longer bonds may be left out.", "The study in r²SCAN has these doubts, which the hybrid hasn't tested. A separate search, for the crystal's doping limits, found this defect lower, with a formation energy at the valence-band top of −4.52 eV at a charge of +8, −4.53 eV at +7, −3.99 eV at +6, −3.15 eV at +5, −2.32 eV at +4 and −1.05 eV at +3, though perhaps on another site. So a stable charge or a level may be missing or wrong here.", "HSE06 often makes so wide a gap too narrow, by a few tenths of an eV or, in the widest, by over 2 eV, so levels may lie further from one edge or both than is given, and one just inside the true gap may be missed.", "The remaining notes are on the crystal's structure and ground state.", "The crystal lies 14 meV per atom above another structure of this formula, one from our own calculations in space group Pnma."]}, "run_times": {"this_property": ["Our DFT code, r²SCAN single point (20 atoms, 36 k-points): 11 s on 4 vCPUs (Intel Xeon 6975P-C).", "Our DFT code, HSE06 single point with band energies (20 atoms, 36 k-points, bands at 7 k-points): 3.3 min on 16 vCPUs (AMD EPYC).", "Our DFT code, r²SCAN single point with band energies (20 atoms, 75 k-points, bands at 4 k-points): 19 s on 4 vCPUs (Intel Xeon Platinum 8488C).", "Our DFT code, r²SCAN DFPT Γ-point phonons, permittivity and Born charges with their ground state (20 atoms, 48 k-points, further k-points of its own for the field's response): 5 s on one H100 GPU.", "pydefect, finite-size charge corrections, 29 runs: 2 to 3 s each on 4 vCPUs, summing to 72 s.", "Its runs, timed or not, include those on the perfect crystal, and the semilocal search for the defect's structures."]}}